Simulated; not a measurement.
{"formula": "YVO4", "space_group": "I4_1/a", "property": "point defect", "of": {"defect": "N on O's site"}, "method": {"name": "HSE06 supercell at one k-point, with the atoms held where r²SCAN left them after a search in PBEsol, and corrected for its size", "program": "VASP 6.6.1, with our DFT code for the band gap and the permittivities, and pydefect 0.10.1 for the correction", "known_error": "Only two deep acceptors' levels were checked, which were 0.06 and 0.13 eV deeper than measured."}, "notes": ["Charges from +3 to −1 were calculated, in a supercell of 60 atoms whose images lie 9.7 Å apart. There, at one mean-value k-point, away from Γ, VASP relaxed 14 defect structures with PBEsol, and then, with r²SCAN, the best at each charge that the defect held. A relaxation stops, often at its first step in the second functional, once it is predicted to gain under 4 meV more in the first or 8 meV in the second, and that gain is counted. One that runs out of steps may have up to 50 meV left. The size correction (after Kumagai and Oba) uses a static permittivity of 12.0 to 17.4 by axis.", "VASP then ran HSE06 on six of the defect's structures and on the perfect cell, with the atoms held. Those are the states that were stable in r²SCAN or might become so, and the hybrid hasn't tested any other charge. The valence-band top is the perfect cell's highest level, moved by r²SCAN's step from its k-point to the true top, and the gap of 4.4 eV is HSE06's by our DFT code.", "The remaining notes are on the crystal's structure and ground state.", "A real form can lie above another if it is made at high pressure or temperature. DFT can also misrank two forms, as r²SCAN puts rutile above anatase, and hcp Co above bcc.", "In our tests on thirteen oxides of pentavalent V, the gap in r²SCAN was from 13% narrower than the measured one to 30% wider, and more often wider."], "caution": "Some of these results are doubtful; see the notes after them.", "structure": {"origin_choice": 2, "cell": {"a": 5.028, "c": 11.203}, "sites": [["Y", "4a", 0, 0.25, 0.125], ["V", "4b", 0, 0.25, 0.625], ["O", "16f", 0.1446, 0.0034, 0.2946]], "relaxed_in": "r²SCAN", "starting_structure": "a calculated one from the Materials Project"}, "values": {"host_band_gap_eV": 4.4, "stable_charges": [3, 2, 1, 0, -1], "further_charges_may_be_stable": true, "transition_levels": [{"charges": "+3/+2", "above_valence_band_eV": 1.17, "below_conduction_band_eV": 3.23}, {"charges": "+2/+1", "above_valence_band_eV": 1.63, "below_conduction_band_eV": 2.77}, {"charges": "+1/0", "above_valence_band_eV": 2.01, "below_conduction_band_eV": 2.39}, {"charges": "0/-1", "above_valence_band_eV": 2.06, "below_conduction_band_eV": 2.34}]}, "ground_state": {"method": "r²SCAN", "program": "our DFT code", "energy_above_hull_meV_per_atom": 24, "magnetic_order": "none"}, "notes_on_the_results": {"notes": ["As the Fermi level rises through the gap, the defect's charge goes from +3 to +2, then +1, then 0, then −1. (+3/+2) lies 1.17 eV above the valence-band top and 3.23 eV below the conduction-band bottom. (+2/+1) lies 1.63 eV above the valence-band top and 2.77 eV below the conduction-band bottom. (+1/0) lies 2.01 eV above the valence-band top and 2.39 eV below the conduction-band bottom. (0/−1) lies 2.06 eV above the valence-band top and 2.34 eV below the conduction-band bottom.", "Counting from the valence-band top, the study from r²SCAN's energies, in the same gap, has (+3/+2) at 1.14 eV; (+2/+1) at 1.57 eV; (+1/0) at 1.75 eV; (0/−1) at 2.12 eV.", "At a charge of −1, it has 1 V at 1.68 Å and 2 Y at 2.35 Å, where O had 1 V at 1.72 Å and 2 Y at 2.35 to 2.38 Å. At a charge of 0, with one unpaired electron and 62% of the atoms' spin on one N, it has 1 V at 1.77 Å and 2 Y at 2.41 Å, where O had 1 V at 1.72 Å and 2 Y at 2.35 to 2.38 Å. At a charge of +1, it has 1 O at 1.43 Å, 1 V at 1.86 Å and 2 Y at 2.45 Å, where O had 1 V at 1.72 Å and 2 Y at 2.35 to 2.38 Å, and lies 0.4 Å off the site, and one O atom has moved 1.0 Å towards the defect's site. At a charge of +2, with one unpaired electron and 80% of the atoms' spin on one N and one O, it has 1 O at 1.31 Å and 1 Y at 2.38 Å, where O had 1 V at 1.72 Å and 2 Y at 2.35 to 2.38 Å (of which 1 Y is now 2.67 Å away and 1 V is now 1.92 Å away), and lies 0.5 Å off the site, and one O atom has moved 1.0 Å towards the defect's site. At a charge of +3, it has 1 O at 1.25 Å and 1 Y at 2.36 Å, where O had 1 V at 1.72 Å and 2 Y at 2.35 to 2.38 Å (of which 1 Y is now 3.14 Å away and 1 V is now 1.98 Å away), and lies 0.8 Å off the site, and one O atom has moved 1.1 Å towards the defect's site.", "At a charge of +3, HSE06 leaves a force of 1.2 eV/Å, net of any in the perfect cell, on an atom, so that state might gain up to some tenths of an eV by relaxing.", "No charge more positive than +3 was calculated, though it may reach one, so a level may be missing. Only the nearest neighbours are listed, so longer bonds may be left out.", "The charge 0 is stable by only 0.03 eV, which is within this method's error, so it may not be stable at all. In such a compound of V, HSE06's gap may be too wide as well as too narrow, and the levels' depths err with it.", "The remaining notes are on the crystal's structure and ground state.", "The crystal lies 24 meV per atom above another structure of this formula, a measured one (COD 9009764) in space group I4_1/amd."]}, "run_times": {"this_property": ["Our DFT code, r²SCAN single point (12 atoms, 75 k-points): 4 s on 4 vCPUs (Intel Xeon 6975P-C).", "Our DFT code, HSE06 single point with band energies (12 atoms, 32 k-points, bands at 2 k-points): 19 s on 16 vCPUs (Intel Xeon).", "Our DFT code, r²SCAN single point with band energies (12 atoms, 128 k-points, bands at 4 k-points): 6 s on 4 vCPUs (AMD EPYC).", "Our DFT code, r²SCAN DFPT Γ-point phonons, permittivity and Born charges with their ground state (12 atoms, 75 k-points, further k-points of its own for the field's response): 27 s on 4 vCPUs (Intel Xeon 6975P-C).", "pydefect, finite-size charge corrections, 24 runs: 2 to 4 s each on 4 vCPUs (AMD EPYC), summing to 61 s.", "Its runs, timed or not, include those on the perfect crystal, and the semilocal search for the defect's structures."]}}